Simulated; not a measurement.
{"formula": "BaGd2CuO5", "space_group": "Pnma", "property": "a calculation that gave no result", "of": "the electronic and static permittivities, Born charges and optical vibrations at Γ", "method": {"name": "the dielectric response, starting from the crystal as relaxed in r²SCAN+rVV10", "program": "our DFT code", "in_general": "Perturbation theory gives the electronic permittivity and, except in most magnets, the Born charges. Where it can't take the ground state's functional, another stands in. Harmonic vibrations give the ions' part. Against measurements, r²SCAN's electronic permittivity was typically 5% off (HSE06's 2%), at worst 31% high or 66% low, and the top frequency 3%. Across 120 crystals, r²SCAN's static permittivity was typically 4% off below 20, and 21% above. Our DFT code gives the electrons' response and force constants. A repeat uses VASP. Our own scripts take slopes where runs give only forces or Berry phases, impose symmetry and sum rules, find the modes, and apply Gonze and Lee's formulas."}, "notes": ["Its times may leave out other runs that it had begun."], "structure": {"cell": {"a": 12.24, "b": 5.703, "c": 7.193}, "sites": [["Ba", "4c", 0.0944, 0.25, 0.0688], ["Gd", "4c", 0.2114, 0.25, 0.6145], ["Gd", "4c", 0.4256, 0.25, 0.8959], ["Cu", "4c", 0.3396, 0.25, 0.2844], ["O", "4c", 0.4006, 0.25, 0.5774], ["O", "8d", 0.0665, 0.5099, 0.6694], ["O", "8d", 0.2276, 0.0071, 0.3522]], "relaxed_in": "r²SCAN+rVV10", "starting_structure": "a calculated one from the Materials Project"}, "notes_on_the_results": {"notes": ["The electrons settled in another magnetic state."]}, "run_times": {"this_calculation": ["Our DFT code, r²SCAN+rVV10 single point with Berry-phase polarisation, 12 runs (36 atoms, 60 k-points, spin-polarised): 4.0 to 9.6 min each on 16 vCPUs (AMD EPYC), summing to 76 min."]}}